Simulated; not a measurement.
{"formula": "CaTe", "space_group": "Fm-3m", "property": "the bulk modulus, at the volume where the RPA's energy is least", "method": {"name": "the RPA on the bulk modulus, starting from the crystal as relaxed in r²SCAN+rVV10", "program": "VASP 6.6.1; our DFT code", "by_quantity": ["bulk modulus: RPA"], "in_general": "Exact exchange plus correlation in the random-phase approximation (RPA), on r²SCAN's orbitals, at five volumes, without vibrations. The ground state's own method gives the curve's shape. Against measurements listed by Goldzak et al. (2022) and Levämäki et al. (2014), it missed on average by 2% for seven simple insulators, 4% for ten nonmagnetic transition metals and 7% for five soft metals. r²SCAN missed by 3, 8 and 6%. VASP gives the exchange and correlation energies, or our DFT code for a soft metal, and in a check the other repeats them. Our own scripts choose the cells, combine and extrapolate the runs, and fit the curve.", "caveats": ["The error is judged from the energies' scatter and their changes with the settings, and from the error of the volume, on which a modulus depends steeply. It leaves out the RPA's own error."]}, "notes": ["VASP calculated the energy by the RPA, with exact exchange, on r²SCAN's orbitals, at 26.18, 28.94, 31.98, 35.34 and 39.06 Å³ per atom.", "The error is judged from the energies' scatter and their changes with the settings, and from the error of the volume, on which a modulus depends steeply. It leaves out the RPA's own error. The calculations went as far as 125 k-points."], "structure": {"cell": {"a": 6.348}, "sites": [["Ca", "4a", 0, 0, 0], ["Te", "4b", 0.5, 0.5, 0.5]], "relaxed_in": "r²SCAN+rVV10", "starting_structure": "a measured one from the Crystallography Open Database"}, "values": {"bulk_modulus_by_the_RPA_in_GPa": 41}, "notes_on_the_results": {"notes": ["Bulk modulus by the RPA: 41 ± 3 GPa, at zero pressure and without vibrations. That is at 32.25 Å³ per atom, where its energy is least.", "From the same cells r²SCAN+rVV10 gives 42 GPa, at its own 31.98 Å³ per atom. The two methods' own moduli differ by no more than the error, so this doesn't settle which is the larger.", "At those volumes the RPA's energy lies 208, 50, 0, 33 and 131 meV per atom above the lowest of them, and r²SCAN+rVV10's figures are 189, 44, 0, 40 and 146.", "r²SCAN+rVV10's curve is scaled and tilted to fit the RPA's energies, which scatter about it by 1.6 meV per atom. The symmetry is kept, so nothing here tests whether the crystal is stable."], "on_the_method": {"uncertainty_of_the_calculation": {"bulk modulus": "2.5 GPa"}}}, "run_times": {"this_calculation": ["Our DFT code, r²SCAN+rVV10 relaxation in a fixed cell, 5 runs (2 atoms, 9×9×9 k-mesh, 1 step): 3 to 11 s each on 4 vCPUs, summing to 28 s."]}}